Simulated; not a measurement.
{"formula": "Ba2CeFeO6", "space_group": "Fm-3m", "property": "magnetocrystalline anisotropy and orbital moments", "method": {"name": "r²SCAN with spin–orbit coupling, by second variation with a local stand-in for r²SCAN's exchange–correlation kernel in the spins' response", "program": "dft", "known_error": "On 20 ferromagnetic metals in our tests, given their measured structures and orders, it had the measured easy direction for 15 and the anisotropy constant within a factor of two for 10, but another order can reverse its sign."}, "notes": ["These values belong to the calculated collinear order, which may well not be the real one, and another order would have others.", "The finest k-mesh has 343 points, with 89 empty bands and a smearing of 0.1 eV.", "By its cubic symmetry the crystal has no anisotropy of second order.", "The remaining notes are on the crystal's structure and ground state.", "r²SCAN+U can choose the wrong magnetic order, or give one to a crystal that really has none."], "caution": "The crystal's structure or ground state is in some doubt; see the notes after the results.", "values": {"anisotropy_constant_MJ_per_m3": null}, "structure": {"cell": {"a": 8.362}, "sites": [["Ba", "8c", 0.25, 0.25, 0.25], ["Ce", "4a", 0, 0, 0], ["Fe", "4b", 0.5, 0.5, 0.5], ["O", "24e", 0.2641, 0, 0]], "relaxed_in": "r²SCAN+U (U = 1 eV on Ce and 2.5 eV on Fe)", "starting_structure": "a calculated one from the Alexandria database"}, "ground_state": {"method": "r²SCAN+U", "program": "dft", "energy_above_hull_meV_per_atom": 33, "magnetic_order": "ferromagnetic", "kind_of_order_is_decided_in_this_method": false}, "notes_on_the_results": {"notes": ["None of the figures below is given as a value, since it is an oxide or a halide that comes out as a metal, which is often false and then spoils the anisotropy.", "Spin–orbit coupling is added to the collinear state by second variation. In r²SCAN the spin moments within atomic spheres are Ce 0.06, Fe 3.39, O 0.04 μB. This calculation leaves out the U, so its moments and gap differ from the ground state's. The net spin moment gives μ₀M = 0.32 T.", "Orbital moments within atomic spheres, in second variation, with the spins along a, and positive where parallel to the atom's spin: Ce −0.014; O 0.002 μB.", "The remaining notes are on the crystal's structure and ground state.", "The magnetic order is undecided, since the lowest states are too close to rank with confidence.", "The Fe ions lie on a symmetry axis and, by a rough count from the net moment, may have their d level partly filled. Uniform strains that split it led to no clearly lower state, but no run started from a Jahn–Teller distortion that alternates from ion to ion. So r²SCAN+U could have missed a gap that needs such a distortion, or an order of the orbitals or charges.", "The crystal comes out as a metal with its U, which suits insulators: a U favours moments, and an order of charges or orbitals that would open a gap can be missed."]}, "run_times": {"this_property": ["r²SCAN single point with force-theorem magnetic anisotropy (10 atoms, 7×7×7 k-mesh, spin-polarised): 47 s on 4 vCPUs (Intel Xeon)."]}}